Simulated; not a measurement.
{"formula": "SrGaTaO5", "space_group": "C2/c", "property": "point defect", "of": {"defect": "Ga on Sr's site"}, "method": {"name": "HSE06 supercell at one k-point, with the atoms held where r²SCAN left them after a search in PBEsol, and corrected for its size", "program": "VASP 6.6.1, with our DFT code for the band gap and the permittivities, and pydefect 0.10.1 for the correction"}, "notes": ["Charges from +1 to −1 were calculated, in a supercell of 80 atoms whose images lie 10.5 Å apart. There, at one mean-value k-point, away from Γ, VASP relaxed 13 defect structures with PBEsol, and then, with r²SCAN, the best at each charge that the defect held. A relaxation stops, often at its first step in the second functional, once it is predicted to gain under 4 meV more in the first or 8 meV in the second, and that gain is counted. One that runs out of steps may have up to 50 meV left. The size correction (after Kumagai and Oba) uses a static permittivity of 13 to 38 by axis.", "Only the nearest neighbours are listed, so longer bonds may be left out.", "In such a compound of Ta, HSE06's gap may be too wide as well as too narrow, and the levels' depths err with it.", "The remaining notes are on the crystal's structure and ground state.", "In a wide-gap oxide of Ti, V, Nb, Ta, Mo or W, the gap in r²SCAN is typically 0 to 15% below the measured edge of absorption, by our tests."], "structure": {"cell": {"a": 6.912, "b": 9.239, "c": 7.482, "beta": 113.98}, "sites": [["Sr", "4e", 0, 0.3301, 0.25], ["Ga", "4e", 0, 0.6864, 0.25], ["Ta", "4a", 0, 0, 0], ["O", "4e", 0, 0.062, 0.25], ["O", "8f", 0.0961, 0.2008, 0.5999], ["O", "8f", 0.2003, 0.4402, 0.9129]], "relaxed_in": "r²SCAN", "starting_structure": "a calculated one from the Alexandria database"}, "values": {"host_band_gap_eV": 5.22, "stable_charges": [1, -1], "transition_levels": [{"charges": "+1/-1", "above_valence_band_eV": 3.39, "below_conduction_band_eV": 1.83}]}, "ground_state": {"method": "r²SCAN", "program": "our DFT code", "energy_above_hull_meV_per_atom": 0, "magnetic_order": "none"}, "notes_on_the_results": {"notes": ["VASP then ran HSE06 on three of the defect's structures and on the perfect cell, with the atoms held. Those are the states that were stable in r²SCAN or might become so, and the hybrid hasn't tested any other charge. The valence-band top is the perfect cell's highest level, moved by r²SCAN's step from its k-point to the true top, and the gap of 5.2 eV is HSE06's by our DFT code. These values leave out spin–orbit coupling, which narrows the ground state's gap by 0.05 eV.", "As the Fermi level rises through the gap, the defect's charge goes from +1 to −1. (+1/−1) lies 3.39 eV above the valence-band top and 1.83 eV below the conduction-band bottom. It takes more than one electron at once (negative U), and there the charge 0 lies 0.23 eV higher.", "Counting from the valence-band top, the study from r²SCAN's energies, in the same gap, has (+1/−1) at 3.37 eV.", "At a charge of +1, it has 5 O at 1.98 to 2.06 Å, where Sr had 7 O at 2.48 to 2.70 Å (of which 3 O are now 3.22 to 3.99 Å away), and lies 1.3 Å off the site. At a charge of −1, it has 5 O at 2.28 to 2.76 Å, where Sr had 7 O at 2.48 to 2.70 Å (of which 2 O are now 2.84 Å away)."], "on_the_method": {"known_error": "This sort of defect wasn't checked systematically, but donors' levels deeper than 0.1 eV were 0.3 eV from measured ones on average, and anion vacancies' 0.5 eV."}}, "run_times": {"this_property": ["Our DFT code, r²SCAN single point (16 atoms, 45 k-points): 3 s on 4 vCPUs (AMD EPYC 9R05).", "Our DFT code, HSE06 single point with band energies (16 atoms, 24 k-points, bands at 1 k-point): 41 s on 16 vCPUs (AMD EPYC).", "Our DFT code, r²SCAN single point with band energies (16 atoms, 100 k-points, bands at 4 k-points): 12 s on 4 vCPUs (Intel Xeon 6975P-C).", "Our DFT code, r²SCAN DFPT Γ-point phonons, permittivity and Born charges with their ground state (16 atoms, 45 k-points, further k-points of its own for the field's response): 27 s on 16 vCPUs (AMD EPYC).", "pydefect, finite-size charge corrections, 13 runs: 2 to 3 s each on 4 vCPUs, summing to 30 s.", "Its runs, timed or not, include those on the perfect crystal, and the semilocal search for the defect's structures."]}}